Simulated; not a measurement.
{"reaction": "[TaF₅(H₂O)₂] + F⁻ ⇌ [TaF₆]⁻ + 2 H₂O", "what": "Binding of F⁻, to give Ta(V) with 6 × fluoride, at a net charge of −1", "ligand": {"name": "fluoride", "as_a_neutral_molecule": "HF", "SMILES_without_its_movable_protons,_and_with_its_donors_numbered": "[F-:1]"}, "about": "An equilibrium in water at 25 °C and infinite dilution, of the sort that decides what wet etches, cleans and polishes dissolve and keep in solution. A complex here has one central atom, and is given in its lowest form found, with whatever number of bound waters that has. Ions and ligands are crossed to fill series, so many of these species would really precipitate, polymerise or react further, or form too slowly to be seen, and none of that is considered.", "series": ["Binding of F⁻, to give M(V) with 6 × fluoride, at a net charge of −1", "Binding of L, with a charge of −1, to give Ta(V) with 6 × L, at a net charge of −1", "Binding of F⁻, to give Ta(V) with n × fluoride, at a net charge of +5 − n"], "method": {"solvent": "There are two models of the water, both inside a continuum. The fuller one gives each solute 12 explicit outer waters, beyond any that are bound to its centre. The other has no outer waters. The continuum has no hydrogen bonds, and hydrates small or highly charged ions too weakly, so without outer waters a reaction that neutralises charge is often too favourable by many powers of ten.", "structures": "The learned potential OrbMol-v2, with a cheap continuum and corrections from DFT, searched the number of bound waters, the donors, the protons' places, the shape and the conformation. The lowest forms were then relaxed in B3LYP-D4 by PySCF, in C-PCM water with SMD's radii, with def2-SVP on H to F, def2-TZVP on heavier atoms (less the main groups' f functions), and diffuse functions on N, chalcogens and halogens. They were ranked by their free energy in ωB97M-V, the main method, less 8 kJ/mol for each bound water, which is our estimate of its gain from outer waters. The lowest was given outer waters, as were any close second and any likely form with one or two more bound waters, which may last only among outer ones. The lowest of those was then taken, by that method and the potential's vibrations, or by DFT's own where those were in doubt. It's used in every method. The model with no outer waters uses the form from which that cluster was begun, which needn't be its own lowest. Except under its clusters, a species is described below as it is with no outer waters.", "outer_waters": "The learned potential searched about 250 arrangements of the outer waters on that form, and B3LYP-D4 relaxed the whole of the likeliest cluster in which the solute keeps its protons and ligands. Its vibrations are from one-sided differences of DFT's forces, less the potential's estimate of their anharmonic error. A solute X has the chemical potential of X(H₂O)₁₂, less that of (H₂O)₁₂ at a twelfth of the liquid's concentration. One minimum so stands for the liquid's many arrangements. Bound waters may come off as it relaxes, which leaves more than 12 outer ones, and those further ones are subtracted at water's own chemical potential. The solute's conformation isn't searched again among the waters, so it may keep an inner hydrogen bond that they would really open. A free ligand, or an ion with only water's ligands, usually has the mean of two or three independent searches. Any CCSD(T) value with outer waters is ωB97M-V's, plus what CCSD(T) changes in the reaction without them, in which each proton is for this counted as H₃O⁺ less H₂O. There is none if a species has another form among the waters.", "free_energies": "All methods share the terms for nuclear motion: a rigid rotor with B3LYP-D4's unscaled harmonic vibrations, from differences of its forces, with Grimme's free-rotor entropy for modes under about 100 cm⁻¹. Small imaginary wavenumbers, which waters' nearly free turns often give, count as real. The terms include the spin's multiplicity and the symmetry number, which for a complex and its clusters is that of its donors on the nearest ideal polyhedron, halved if it's chiral and its ligand isn't. A linear complex has the whole molecule's, if that is larger. Other forms, conformers and orbital degeneracy aren't counted. Solutes are at 1 mol/L, and water is the pure liquid.", "stand_ins": "So it searched again, with a closed-shell element standing in for the centre, for the outer waters of [TaF₅(H₂O)₂], and for the forms and outer waters of [TaF₆]⁻. DFT relaxed both results with the real element, and the second was taken if it was clearly lower or a new form.", "energies": "Final energies are single points by PySCF, in the def2-TZVPD basis with density fitting, in SMD's continuum of water at 25 °C, with SMD18's radii for Br and I and at least 2 Å for each metal. Elements past Kr have def2's scalar-relativistic core potentials, and there is no other relativity, no spin–orbit coupling and no counterpoise correction. The second continuum is C-PCM, with 1.2 times the van der Waals radii (1.32 Å for H, and at least 2.4 Å for metals) and no surface tensions. The values in a vacuum are on the same structures. There most ions with two or more negative charges don't bind their last electrons, which only the basis holds in. CCSD(T) is a composite estimate of its basis limit in a vacuum, with ωB97M-V's solvation energy added: Hartree–Fock in quadruple zeta, MP2's correlation extrapolated from triple and quadruple zeta (both by PySCF), and Psi4's DLPNO-CCSD(T) less its local MP2 in triple zeta, with its normal cut-offs, but for a tight one on pairs and looser ones on triples. The bases are jun-cc-pV(n+d)Z for H, B to F and Al to Cl, cc-pwCVnZ for the d block, and aug-cc-pwCVnZ less its highest diffuse shell for the heavier p block, with core potentials from Cu on. The d block's outer cores and the heavier p block's d shells are correlated, and other cores are frozen. On 14 small reactions of ours, the local approximation was 0.014 eV (0.6% of their mean size) from canonical CCSD(T) on average, and at most 0.04 eV (3%), and bound every complex a little too weakly. ωB97M-V was repeated in def2-QZVPPD, as a check of the basis. Psi4 repeated ωB97M-V as a second code, with PCMSolver's IEF-PCM on the same spheres, in the median of five tilings. It began from PySCF's orbitals in a small basis, and took from PySCF SMD's surface tensions and any core potentials' integrals. The local approximation can err more for a metal's oxo ions than for other species. On seven such reactions it was within 0.04 eV of canonical CCSD(T) for four, and off by 1.0, 2.2 and 2.3 powers of ten for the rest, the last being for HMnO₄'s pKa with no outer waters, which it puts at −2.0 against the canonical −4.3 (about 50% off).", "water": "With outer waters, a water molecule's chemical potential is the step from (H₂O)₁₂ to (H₂O)₁₃, by the means of about 16 searches of each. Without them, it's that of one molecule in the continuum, at 55.34 mol/L.", "properties": "Charges, spins and Wiberg's bond orders are of ωB97M-V's orbitals in SMD, in intrinsic atomic orbitals that are built on the free atoms' Hartree–Fock orbitals. The frontier levels are that calculation's too, where the lowest empty one is often a diffuse state, and the dipole is about the centre of mass.", "tests": "Of 464 species that were searched again with twice the starts, 13 came out over 14 kJ/mol lower with outer waters, which is 2.5 powers of ten in a constant, and 13 as much higher. The largest fall was 25 kJ/mol. Of 925 searches of outer waters on ions that had several, 1 ended over 25 kJ/mol above their middle one, or the lower of two. Such a stray is left out, but wouldn't be noticed in a complex with a ligand, which nearly always has only one. In 189 reactions with no outer waters, ωB97M-V/def2-QZVPPD was 2.9 kJ/mol from the main method on average (4.2% of their free energies' mean size). In 189 reactions with no outer waters, ωB97M-V by Psi4 was 0.9 kJ/mol from the main method on average (1.3% of their free energies' mean size).", "runs": "The runs below include those on rival forms, whose warnings needn't apply to the forms that are used."}, "results": [{"model": "with 12 outer waters", "equation": "[TaF₅(H₂O)₂] + F⁻ ⇌ [TaF₆]⁻ + 2 H₂O", "known_error": "Against 553 binding constants that were measured, or follow from measured constants, ωB97M-V's values with 12 outer waters were 2.5 powers of ten off on average (50% of their mean size), with a mean error of +1.8. The other methods' average misses were: PBE0-D3(BJ) 3.3, r²SCAN-D4 2.9, CCSD(T) 2.5 (on 131). Between like-charged cases that differ only in the ion or the ligand, the 2741 changes were off by 67% of their measured mean size, and 92% of the 1754 of a power of ten or more had the right sign. Within one oxidation state, the 2708 changes were off by 67% of their measured mean size, and 92% of the 1736 of a power of ten or more had the right sign. The check of ωB97M-V, whose marks were 2 powers of ten, 50% and 85%, was missed. For the 270 with a ligand that we class, like this one, as binding by one donor, the mean error was +0.3, with a standard deviation of 1.9. For the 16 with this case's charges, the mean error was −0.1, with a standard deviation of 2.0. For the 44 with this ligand, the mean error was +0.1, with a standard deviation of 1.5. Too few have this ion to give an error for those.", "scatter": "Independent searches of one solute's outer waters scatter by about 6 kJ/mol, which here is a standard deviation of about 1.5 in the value.", "log₁₀ K of binding": {"ωB97M-V": 5.5, "PBE0-D3(BJ)": 6.4, "r²SCAN-D4": 3.7, "CCSD(T)": 7.7}, "agreement": "The 4 methods agree in sign, and span 4.0, or 73% of ωB97M-V's value. They share the structures and the model of the water, whose errors aren't in that spread."}, {"model": "with no outer waters", "equation": "[TaF₅(H₂O)₂] + F⁻ ⇌ [TaF₆]⁻ + 2 H₂O", "known_error": "Against 553 binding constants that were measured, or follow from measured constants, ωB97M-V's values with no outer waters were 9.3 powers of ten off on average (185% of their mean size), with a mean error of +9.3. The other methods' average misses were: PBE0-D3(BJ) 10.0, r²SCAN-D4 10.1, LC-ωPBE-D3(BJ) 10.4, CCSD(T) 9.1 (on 188). Between like-charged cases that differ only in the ion or the ligand, the 2741 changes were off by 121% of their measured mean size, and 93% of the 1754 of a power of ten or more had the right sign. Within one oxidation state, the 2708 changes were off by 120% of their measured mean size, and 93% of the 1736 of a power of ten or more had the right sign. The check of ωB97M-V, whose marks were 2 powers of ten, 50% and 85%, was missed. For the 270 with a ligand that we class, like this one, as binding by one donor, the mean error was +6.9, with a standard deviation of 5.1. For the 16 with this case's charges, the mean error was +8.7, with a standard deviation of 4.2. For the 44 with this ligand, the mean error was +14.4, with a standard deviation of 3.7. Too few have this ion to give an error for those.", "log₁₀ K of binding": {"ωB97M-V": 29.8, "PBE0-D3(BJ)": 30.7, "r²SCAN-D4": 30.1, "LC-ωPBE-D3(BJ)": 30.7, "CCSD(T)": 32.1}, "agreement": "The 5 methods agree in sign, and span 2.3, or 8% of ωB97M-V's value. They share the structures and the model of the water, whose errors aren't in that spread.", "in_another_continuum": {"ωB97M-V in C-PCM": 33.2}, "repeats": {"ωB97M-V": 29.84, "ωB97M-V/def2-QZVPPD": 29.72, "ωB97M-V by Psi4": 29.85}}], "free_energy's_parts_kJ_per_mol": {"ωB97M-V energy in a vacuum": -392.1, "ωB97M-V SMD solvation": 258.5, "B3LYP-D4 nuclear motion, with spin and symmetry": -36.8, "total with no outer waters": -170.3, "ωB97M-V change to the model with outer waters": 139.2, "total with 12 outer waters": -31.2}, "species": [{"species": "[TaF₅(H₂O)₂]", "spin": "singlet", "coordination_number": 7, "shape": "capped octahedral", "opposite_each_other": ["F and H₂O"], "bonds_to_the_centre": [{"donor": "F", "B3LYP-D4_lengths_Å": [1.92, 1.921, 1.923, 1.938, 1.946], "ωB97M-V_bond_orders": [0.73, 0.71, 0.72, 0.7, 0.66]}, {"donor": "H₂O", "B3LYP-D4_lengths_Å": [2.252, 2.257], "ωB97M-V_bond_orders": [0.34, 0.34]}], "ωB97M-V_charges_e": {"Ta": 2.25, "F, on average": -0.53, "H₂O, on average": 0.21}, "most_positive_proton": {"on": "O", "ωB97M-V_charge_e": 0.448, "B3LYP-D4_bond_length_Å": 0.973}, "ωB97M-V_levels_eV": {"highest filled": -12.648, "lowest empty": 0.664}, "ωB97M-V_dipole_D": 13.34, "ωB97M-V_SMD_solvation_energy_kJ_per_mol": -151.8, "CCSD_T1_diagnostic": 0.0169, "B3LYP-D4_zero_point_energy_kJ_per_mol": 162.6, "symmetry_number": 1, "searched": {"relaxations by the learned potential": 352, "constitutions ranked by DFT": 13, "forms that DFT began to relax": 7}, "other_forms": [{"form": "[TaF₅(H₂O)]", "spin": "singlet", "shape": "octahedral", "donors": {"F": 5, "H₂O": 1}, "free_energy_above_it_with_no_outer_waters_kJ_per_mol": {"ωB97M-V": -20.0, "PBE0-D3(BJ)": -23.8, "r²SCAN-D4": -16.4, "LC-ωPBE-D3(BJ)": -27.9}}], "forms_compared_with_outer_waters": {"about": "Each is from its own search, and as DFT left it. Their free energies are by ωB97M-V and the learned potential's vibrations, and are unsure by about 10 kJ/mol. ", "forms": [{"form": "[TaF₅(H₂O)₂]", "spin": "singlet", "shape": "capped trigonal prismatic", "donors": {"F": 5, "H₂O": 2}, "free_energy_kJ_per_mol": 0}, {"form": "[TaF₅(H₂O)]", "spin": "singlet", "shape": "octahedral", "donors": {"F": 5, "H₂O": 1}, "free_energy_kJ_per_mol": 9}]}, "its_clusters_with_outer_waters": [{"hydrogen_bonds_given_to_the_outer_waters": 4, "hydrogen_bonds_taken_from_them": 2, "ωB97M-V_charge_on_them_e": 0.33, "B3LYP-D4_bonds_to_the_centre_Å": {"F": [1.939, 1.941, 1.945, 1.948, 1.97], "H₂O": [2.115, 2.222]}, "ωB97M-V_chemical_potential_less_that_with_no_outer_waters_kJ_per_mol": -23.5}]}, {"species": "F⁻", "spin": "singlet", "ωB97M-V_most_negative_donor's_charge_e": -1.0, "ωB97M-V_levels_eV": {"highest filled": -10.196, "lowest empty": 3.901}, "ωB97M-V_dipole_D": 0.0, "ωB97M-V_SMD_solvation_energy_kJ_per_mol": -358.7, "CCSD_T1_diagnostic": 0.0207, "B3LYP-D4_zero_point_energy_kJ_per_mol": 0.0, "symmetry_number": 1, "its_clusters_with_outer_waters": [{"hydrogen_bonds_given_to_the_outer_waters": 0, "hydrogen_bonds_taken_from_them": 5, "ωB97M-V_charge_on_them_e": -0.36, "ωB97M-V_chemical_potential_less_that_with_no_outer_waters_kJ_per_mol": -73.5}, {"hydrogen_bonds_given_to_the_outer_waters": 0, "hydrogen_bonds_taken_from_them": 4, "ωB97M-V_charge_on_them_e": -0.35, "ωB97M-V_chemical_potential_less_that_with_no_outer_waters_kJ_per_mol": -68.4}, {"hydrogen_bonds_given_to_the_outer_waters": 0, "hydrogen_bonds_taken_from_them": 4, "ωB97M-V_charge_on_them_e": -0.33, "ωB97M-V_chemical_potential_less_that_with_no_outer_waters_kJ_per_mol": -70.5}]}, {"species": "[TaF₆]⁻", "spin": "singlet", "coordination_number": 6, "shape": "octahedral", "bonds_to_the_centre": [{"donor": "F", "B3LYP-D4_lengths_Å": [1.926, 1.926, 1.926, 1.926, 1.926, 1.926], "ωB97M-V_bond_orders": [0.7, 0.7, 0.7, 0.7, 0.7, 0.7]}], "ωB97M-V_charges_e": {"Ta": 2.26, "F, on average": -0.54}, "ωB97M-V_levels_eV": {"highest filled": -13.323, "lowest empty": 0.944}, "ωB97M-V_dipole_D": 0.01, "ωB97M-V_SMD_solvation_energy_kJ_per_mol": -190.4, "CCSD_T1_diagnostic": 0.0177, "B3LYP-D4_zero_point_energy_kJ_per_mol": 30.6, "B3LYP-D4_symmetric_stretch_of_the_bonds_to_the_centre_cm⁻¹": 661, "symmetry_number": 24, "searched": {"relaxations by the learned potential": 704, "constitutions ranked by DFT": 13, "forms that DFT began to relax": 4}, "B3LYP-D4_harmonic_wavenumbers_cm⁻¹": "119 121 122 186 186 189 242 245 245 560 560 561 561 562 662", "B3LYP-D4_atoms_Å": "Ta 0.000 0.000 0.000; F 0.542 0.427 1.798; F 1.801 -0.539 -0.418; F -0.543 -0.428 -1.797; F -1.801 0.540 0.416; F 0.414 1.799 -0.551; F -0.412 -1.799 0.551", "its_clusters_with_outer_waters": [{"hydrogen_bonds_given_to_the_outer_waters": 0, "hydrogen_bonds_taken_from_them": 5, "ωB97M-V_charge_on_them_e": -0.15, "B3LYP-D4_bonds_to_the_centre_Å": {"F": [1.909, 1.913, 1.927, 1.929, 1.93, 1.944]}, "ωB97M-V_chemical_potential_less_that_with_no_outer_waters_kJ_per_mol": 26.8}], "the_first_cluster's_B3LYP-D4_atoms_Å": "Ta 0.000 0.000 0.000; F 0.016 0.409 1.865; F 1.887 0.282 -0.133; F -0.052 -0.417 -1.898; F -1.904 -0.308 0.072; F -0.322 1.850 -0.432; F 0.302 -1.869 0.370; O -3.914 2.048 -3.150; H -4.528 2.796 -3.089; H -3.003 2.435 -3.027; O 1.420 0.120 -4.353; H 1.035 -0.611 -4.903; H 1.083 -0.055 -3.458; O 0.089 2.408 -4.995; H 0.758 3.086 -5.171; H 0.604 1.584 -4.792; O -4.340 -0.096 -1.446; H -4.193 0.717 -1.984; H -3.539 -0.181 -0.901; O -0.066 -4.648 -3.166; H 0.409 -4.526 -2.312; H -0.624 -3.842 -3.264; O 0.212 -1.898 -5.754; H -0.479 -2.029 -5.063; H 0.770 -2.706 -5.676; O -1.456 -2.281 -3.572; H -1.100 -1.619 -2.954; H -2.439 -2.128 -3.593; O 1.292 -4.299 -0.747; H 0.986 -3.465 -0.347; H 2.239 -4.161 -0.906; O -1.441 3.041 -2.819; H -1.017 2.646 -2.038; H -0.858 2.807 -3.586; O -4.112 -1.781 -3.647; H -4.149 -1.082 -4.342; H -4.236 -1.271 -2.811; O 1.623 -4.268 -5.276; H 2.512 -4.091 -4.934; H 1.070 -4.455 -4.472; O -4.045 0.409 -5.365; H -4.850 0.604 -5.868; H -4.033 1.070 -4.631"}], "run_times": ["a search by a learned potential (OrbMol-v2, with a cheap continuum), with single points by B3LYP-D4 in C-PCM water in PySCF, 3 runs (3 to 15 atoms): 18 to 116 s each on 8 vCPUs (AMD EPYC).", "relaxation of the likeliest forms by B3LYP-D4 in C-PCM water, in PySCF, 3 runs (10 to 15 atoms): 73 to 388 s each on 8 vCPUs (AMD EPYC, Intel Xeon).", "a search by a learned potential (OrbMol-v2, with a cheap continuum), with single points and forces by B3LYP-D4 in C-PCM water in PySCF, 2 runs (13 to 15 atoms): 76 to 221 s each on 8 vCPUs (AMD EPYC).", "relaxation of the likeliest forms by B3LYP-D4 in C-PCM water, in PySCF, 2 runs (3 to 7 atoms): 17 to 34 s each on 4 vCPUs (AMD EPYC).", "vibrations by B3LYP-D4 in C-PCM water, in PySCF, 3 runs (3 to 9 atoms): 5 to 253 s each on 4 vCPUs (AMD EPYC).", "def2-TZVPD single points in PySCF, in four functionals in SMD water, and in ωB97M-V also in C-PCM and a vacuum, 9 runs (1 to 15 atoms): 8 to 360 s each on 4 vCPUs (AMD EPYC).", "vibrations by B3LYP-D4 in C-PCM water, in PySCF (12 atoms): 124 s on 16 vCPUs (AMD EPYC).", "a search of outer waters by a learned potential (OrbMol-v2, with a cheap continuum), 6 runs (37 to 48 atoms): 409 to 1,012 s each on 32 vCPUs (AMD EPYC).", "relaxation with outer waters by B3LYP-D4 in C-PCM water, in PySCF, 9 runs (37 to 48 atoms): 219 to 958 s each on 16 vCPUs (AMD EPYC, Intel Xeon).", "a search of outer waters by a learned potential (OrbMol-v2, with a cheap continuum), with a closed-shell stand-in for the centre, 3 runs (43 to 48 atoms): 802 to 1,283 s each on 32 vCPUs (AMD EPYC).", "def2-TZVPD single points in PySCF, in three functionals in SMD water, 3 runs (43 to 48 atoms): 785 to 921 s each on 16 vCPUs (Intel Xeon).", "vibrations with outer waters by B3LYP-D4 in C-PCM water, in PySCF, 6 runs (37 to 48 atoms): 590 to 2,296 s each on 32 vCPUs (AMD EPYC).", "single point by B3LYP-D4 in C-PCM water, in PySCF (1 atoms): 10 s on 4 vCPUs (AMD EPYC).", "def2-TZVPD single points in PySCF, in three functionals in SMD water, 3 runs (37 atoms): 510 to 528 s each on 8 vCPUs (AMD EPYC).", "a search by a learned potential (OrbMol-v2, with a cheap continuum and a closed-shell stand-in for the centre), with single points and forces by B3LYP-D4 in C-PCM water in PySCF, 2 runs (10 atoms): 66 to 82 s each on 8 vCPUs (AMD EPYC).", "a search for forms with more bound waters by a learned potential (OrbMol-v2, with a cheap continuum), with single points by B3LYP-D4 in C-PCM water in PySCF (10 atoms): 22 s on 8 vCPUs (AMD EPYC).", "ωB97M-V/def2-QZVPPD single point in SMD water, in PySCF, 4 runs (1 to 12 atoms): 3 to 157 s each on 4 vCPUs (AMD EPYC)."]}